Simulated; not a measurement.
{"formula": "Zr3RhIr2Ga3", "space_group": "P-62m", "property": "Bader charges", "method": {"name": "r²SCAN, with Bader's analysis of the density", "program": "our DFT code", "known_error": "In our tests on over 100 crystals, our DFT code's and VASP's mean charges of an element differed by 0.01 e in the median, and by about 0.3 e at most, in perchlorates, where our DFT code's match a calculation with all the electrons."}, "notes": ["A Bader charge is not an oxidation state: in a salt it's usually smaller, and in an alloy it also counts how the atoms share the space.", "Our own script averages the atoms' charges, and gives any maximum of the density on a bond between two like atoms of a non-metal or metalloid to those atoms.", "Electrons between the atoms, as in an electride, count as an atom's unless the density has a maximum there.", "The values leave out spin–orbit coupling."], "structure": {"cell": {"a": 7.226, "c": 3.395}, "sites": [["Zr", "3f", 0.3983, 0, 0], ["Rh", "1a", 0, 0, 0], ["Ir", "2d", "1/3", "2/3", 0.5], ["Ga", "3g", 0.733, 0, 0.5]], "relaxed_in": "r²SCAN", "starting_structure": "a calculated one from the Open Quantum Materials Database"}, "values": {"mean_charges_e": {"Zr": 1.7, "Rh": -1.26, "Ir": -1.95, "Ga": 0.02}, "mean_basin_volumes_Å3": {"Zr": 13.3, "Rh": 19.9, "Ir": 23.9, "Ga": 15.3}}, "ground_state": {"method": "r²SCAN", "program": "our DFT code", "energy_above_hull_meV_per_atom": 0, "magnetic_order": "none"}, "run_times": {"this_property": ["Our DFT code, r²SCAN single point with Bader charges (9 atoms, 720 k-points): 36 s on 4 vCPUs (AMD EPYC)."]}}